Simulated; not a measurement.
{"material": "amorphous Hf₆₀La₄₀ oxynitride with 13% N", "family": "amorphous high-κ oxides", "design": {"base": "Hf", "second": "La", "second_percent": 40, "third": null, "third_percent": 0, "fourth": null, "fourth_percent": 0, "nitrogen": 13}, "nominal_atomic_percent": {"Hf": 22.3, "La": 14.87, "N": 8.17, "O": 54.66}, "method": "One cell of this glass, which learned potentials quenched from the melt and DFT then relaxed. One cell's values scatter about the glass's. Springs kept the hot anions from pairing. So fast a quench leaves more disorder than a real glass has, and the composition may really crystallise or unmix. VASP then calculated the cells in r²SCAN+rVV10 at one k-point, without spin. A cell counts as relaxed if no force is over 0.15 eV/Å. A learned potential proposes how the ions follow a strain or a field, and directions in which it slides are pinned. That can leave one cell's modulus a fifth too high. The moduli are Voigt's averages, an upper bound. Neighbours are counted within 1.32 times the cation's usual distance to its three nearest anions, and their means are over the cations. The mean bond length averages each kind of bond's median. The formation energy is from the elements' crystals and molecules, whose runs had their own cutoff and k-meshes, with no correction. The electrons' responses are plain r²SCAN's. The spectrum is of independent electrons on a finer mesh, with the empty bands raised by HSE06's shift. Tauc's line is fitted where α is 30,000 to 200,000 per cm, and no gap is given where it ends well below the cells' lowest transitions. The index is at 633 nm, from ε∞ in a finite field, with that spectrum's dispersion.", "check_against_measurements": {"summary": "Against measurements on dense films and bulk glasses of oxides and oxynitrides, this method's mean error, and its root-mean-square error in a change, were: density 1% low and 5% (45 cases); Young's modulus 18% low and 21% (29 cases); index 1% high and 3% (34 cases); dielectric constant κ 3% low and 37% (76 cases); Tauc gap 13% low and 23% (31 cases, and 1 with no value). Over amorphous materials of all sorts, they were 1% high and 2% for 50 bond lengths, and 1% high and 13% for 53 coordination numbers. No formation energy or thermal conductivity was compared.", "properties": {"density": {"bar": "met", "least_change_taken_as_resolved": "12%"}, "Young's modulus": {"bar": "missed, with an error in a change of 21% (23% among films), against a bar of 11% and 64% for predicting no change", "least_change_taken_as_resolved": "26%"}, "refractive index": {"bar": "missed, with an error in a change of 4.1% among films, against a bar of 3.5% and 19% for predicting no change", "least_change_taken_as_resolved": "7%"}, "dielectric constant κ": {"bar": "missed, with an error in a change of 37% (45% among films), against a bar of 15% and 90% for predicting no change", "least_change_taken_as_resolved": "57%"}, "Tauc gap": {"bar": "missed, with an error in a change of 23%, against a bar of 9% and 39% for predicting no change", "least_change_taken_as_resolved": "26%"}, "mean bond length": {"bar": "missed, with an error in a change of 2.7% among films, against a bar of 2% and 22% for predicting no change", "least_change_taken_as_resolved": "4%"}, "mean coordination number": {"bar": "missed, with an error in a change of 13% (15% among films), against a bar of 10% and 69% for predicting no change", "least_change_taken_as_resolved": "17%"}}}, "known_limit": "In the comparison with measurements, five of nine films with much La or Zr had a calculated κ of 1.6 to 1.8 times the measured one, though two of LaLuO₃ had a third too little. So a rise in κ that comes from adding either may not be real.", "atoms_in_the_cell": {"Hf": 22, "La": 16, "N": 8, "O": 56}, "density_g_per_cm3": 7.976, "youngs_modulus_gpa": 120.159, "mean_coordination": 6.395, "mean_bond_length_angstrom": 2.285, "formation_energy_ev_per_atom": -3.482, "static_dielectric_constant": 22.813, "refractive_index": 2.145, "tauc_gap_ev": 4.477, "bulk_modulus_gpa": 108.879, "shear_modulus_gpa": 45.651, "electronic_dielectric_constant": 4.43, "hse06_gap_between_levels_at_gamma_ev": 4.5, "failures": [], "structure_from_the_learned_potential": {"cubic_cell_side_angstrom": 11.445, "positions_angstrom": {"Hf": [[4.267, 9.196, 3.386], [7.853, 2.177, 4.263], [3.186, 4.209, 9.749], [6.675, 11.299, 1.951], [4.169, 1.84, 7.152], [6.187, 3.835, 9.281], [9.812, 10.673, 2.727], [1.592, 11.002, 2.229], [5.887, 7.779, 6.509], [4.188, 9.914, 0.276], [6.5, 11.009, 5.29], [7.856, 1.531, 7.359], [4.907, 6.763, 0.152], [7.444, 6.609, 9.581], [2.121, 3.124, 4.322], [3.661, 7.176, 8.515], [3.152, 4.617, 1.924], [0.102, 9.8, 10.782], [0.387, 3.089, 7.74], [4.166, 1.003, 3.736], [1.484, 7.895, 1.479], [4.091, 1.67, 0.49]], "La": [[0.263, 2.37, 0.778], [5.515, 10.563, 8.844], [5.303, 4.572, 5.387], [0.174, 7.039, 8.722], [11.137, 8.044, 4.518], [9.025, 9.475, 7.427], [2.573, 9.818, 6.65], [7.103, 3.832, 1.365], [10.299, 4.848, 2.798], [1.713, 0.709, 9.459], [9.286, 7.882, 0.717], [9.48, 4.01, 9.841], [7.486, 7.383, 3.663], [9.019, 4.863, 6.282], [10.896, 1.153, 5.281], [8.64, 0.179, 10.715]], "N": [[4.813, 5.596, 9.816], [6.172, 0.996, 3.809], [4.152, 11.131, 2.032], [5.905, 0.679, 7.008], [8.392, 0.506, 5.626], [3.809, 2.423, 5.301], [4.502, 8.921, 7.552], [2.154, 9.094, 3.2]], "O": [[10.994, 0.329, 10.908], [9.591, 3.467, 0.726], [7.299, 4.75, 10.747], [7.009, 3.927, 3.631], [9.79, 2.556, 7.44], [10.751, 10.38, 4.594], [1.994, 1.017, 3.808], [0.604, 1.076, 7.325], [7.289, 9.185, 5.819], [7.188, 8.073, 8.241], [6.415, 9.795, 3.317], [4.673, 6.241, 7.062], [2.763, 6.404, 1.013], [5.067, 5.176, 1.445], [3.254, 4.795, 3.937], [2.07, 9.732, 0.456], [10.487, 7.901, 6.846], [7.589, 5.044, 8.261], [0.1, 6.873, 2.437], [3.863, 2.62, 2.358], [6.133, 10.457, 0.012], [0.776, 3.389, 5.704], [11.291, 9.726, 1.576], [8.452, 10.268, 1.187], [4.735, 2.76, 10.272], [7.064, 6.239, 5.654], [5.034, 7.806, 4.605], [9.707, 3.049, 4.319], [6.122, 1.607, 0.919], [7.633, 2.378, 9.343], [2.67, 3.552, 0.135], [2.513, 2.889, 8.318], [0.218, 2.871, 9.787], [1.025, 9.931, 9.051], [8.479, 0.863, 2.63], [6.785, 7.406, 11.313], [2.034, 7.757, 7.458], [7.358, 3.087, 6.102], [9.678, 9.463, 10.129], [7.988, 11.22, 8.59], [2.087, 0.961, 0.762], [3.906, 0.122, 10.517], [10.879, 4.923, 7.954], [0.259, 7.778, 11.207], [2.15, 5.805, 9.228], [11.273, 0.664, 2.484], [4.088, 8.287, 10.337], [1.217, 3.81, 2.553], [5.078, 3.554, 7.641], [4.616, 8.326, 1.565], [8.466, 6.065, 1.917], [4.275, 10.68, 4.903], [9.299, 8.687, 3.152], [3.337, 0.123, 7.878], [9.687, 6.195, 4.525], [9.344, 6.52, 10.01]]}}, "structure_relaxed_by_dft": {"cubic_cell_side_angstrom": 11.422, "positions_angstrom": {"Hf": [[4.243, 9.152, 3.4], [7.826, 2.165, 4.267], [3.178, 4.21, 9.725], [6.657, 11.256, 1.95], [4.164, 1.854, 7.142], [6.174, 3.834, 9.26], [9.794, 10.643, 2.737], [1.594, 10.978, 2.231], [5.87, 7.75, 6.499], [4.172, 9.89, 0.275], [6.457, 10.975, 5.285], [7.859, 1.527, 7.361], [4.898, 6.758, 0.161], [7.433, 6.616, 9.567], [2.122, 3.133, 4.309], [3.632, 7.166, 8.5], [3.164, 4.605, 1.917], [0.104, 9.79, 10.745], [0.401, 3.105, 7.722], [4.145, 1.005, 3.735], [1.49, 7.874, 1.455], [4.081, 1.683, 0.484]], "La": [[0.262, 2.363, 0.789], [5.485, 10.516, 8.826], [5.295, 4.578, 5.372], [0.148, 7.033, 8.705], [11.175, 8.023, 4.515], [8.994, 9.498, 7.346], [2.475, 9.817, 6.662], [7.106, 3.821, 1.358], [10.276, 4.832, 2.807], [1.716, 0.722, 9.445], [9.311, 7.85, 0.727], [9.457, 4.001, 9.816], [7.474, 7.355, 3.654], [8.999, 4.841, 6.267], [10.894, 1.149, 5.273], [8.609, 0.146, 10.69]], "N": [[4.795, 5.598, 9.791], [6.159, 0.979, 3.801], [4.108, 11.09, 2.039], [5.9, 0.683, 7.0], [8.384, 0.479, 5.631], [3.814, 2.435, 5.287], [4.471, 8.897, 7.518], [2.124, 9.05, 3.19]], "O": [[10.976, 0.331, 10.875], [9.565, 3.451, 0.719], [7.271, 4.766, 10.721], [7.025, 3.936, 3.631], [9.774, 2.548, 7.432], [10.775, 10.341, 4.602], [1.972, 1.029, 3.819], [0.609, 1.083, 7.309], [7.252, 9.155, 5.787], [7.155, 8.077, 8.218], [6.382, 9.752, 3.302], [4.653, 6.218, 7.059], [2.762, 6.375, 0.986], [5.077, 5.166, 1.442], [3.26, 4.8, 3.928], [2.059, 9.72, 0.444], [10.492, 7.937, 6.824], [7.577, 5.048, 8.249], [0.079, 6.857, 2.386], [3.857, 2.613, 2.366], [6.12, 10.43, 0.011], [0.786, 3.415, 5.699], [11.258, 9.709, 1.549], [8.441, 10.226, 1.194], [4.725, 2.751, 10.225], [7.065, 6.226, 5.657], [5.027, 7.743, 4.588], [9.693, 3.022, 4.312], [6.104, 1.593, 0.925], [7.632, 2.376, 9.343], [2.696, 3.533, 0.14], [2.507, 2.877, 8.293], [0.245, 2.892, 9.779], [1.05, 9.918, 9.019], [8.453, 0.842, 2.64], [6.78, 7.394, 11.305], [2.005, 7.739, 7.414], [7.325, 3.065, 6.096], [9.667, 9.437, 10.077], [7.959, 11.2, 8.572], [2.076, 0.965, 0.769], [3.902, 0.133, 10.51], [10.843, 4.915, 7.934], [0.27, 7.766, 11.161], [2.118, 5.784, 9.195], [11.245, 0.658, 2.484], [4.084, 8.282, 10.299], [1.217, 3.816, 2.545], [5.048, 3.579, 7.623], [4.576, 8.3, 1.569], [8.446, 6.035, 1.917], [4.253, 10.652, 4.894], [9.295, 8.666, 3.173], [3.349, 0.132, 7.867], [9.702, 6.176, 4.532], [9.338, 6.505, 9.996]]}}, "run_times": ["melt and quench on the learned potential PET-MAD-S 1.6 (with VASP's single points, to correct its pressure), 6 runs (97 to 102 atoms): 7,153 to 8,413 s each on 4 vCPUs (AMD EPYC).", "r²SCAN+rVV10 relaxation in VASP, 6 runs (97 to 102 atoms): 671 to 6,062 s each on 16 vCPUs (AMD EPYC, Intel Xeon).", "r²SCAN response to a field in VASP, 4 runs (97 to 102 atoms): 1,719 to 3,729 s each on 16 vCPUs (AMD EPYC, Intel Xeon).", "r²SCAN+rVV10 force constants in VASP, 4 runs (97 to 102 atoms): 971 to 2,112 s each on 16 vCPUs (AMD EPYC).", "r²SCAN+rVV10 elastic constants in VASP, 6 runs (97 to 102 atoms): 1,459 to 4,939 s each on 16 vCPUs (AMD EPYC).", "HSE06 levels in VASP, 4 runs (97 to 102 atoms): 407 to 566 s each on 16 vCPUs (AMD EPYC, Intel Xeon).", "r²SCAN optical spectrum in VASP, 4 runs (97 to 102 atoms): 1,508 to 2,242 s each on 16 vCPUs (AMD EPYC)."]}